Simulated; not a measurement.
{"formula": "CrMnNi14", "space_group": "P4/mmm", "property": "plasma frequency and Fermi velocity", "method": {"name": "r²SCAN", "program": "The DFT code and BoltzTraP2 26.3.1", "known_error": "In our tests on 28 metals, its plasma frequencies missed the measured ones by 13% in the median and were mostly too high, most of all in the magnets Fe and FeSn, at 1.7 and 2.6 times the measured."}, "notes": ["BoltzTraP2 interpolated the bands from 1869 irreducible k-points. The sums over the Fermi surface are at 300 K, without spin–orbit coupling. The plasma frequency is Drude's, unscreened. All electrons are taken to have one mean free path λ, which isn't calculated. Correlations that make electrons heavier are left out.", "These are the figures of the magnetic order that is given, and can change much with that order.", "The remaining notes are on the crystal's structure and ground state.", "r²SCAN puts the magnetic metals Cr, Fe and Co too low in energy beside many of their compounds, so one that has been made can seem unstable, most of all where that element is among its competing phases.", "r²SCAN can give a metal moments that are too large, or that the real one lacks, and can choose the wrong order."], "caution": "The crystal's structure or ground state is in some doubt; see the notes after the results.", "structure": {"cell": {"a": 4.966, "c": 7.047}, "sites": [["Cr", "1a", 0, 0, 0], ["Mn", "1c", 0.5, 0.5, 0], ["Ni", "1b", 0, 0, 0.5], ["Ni", "1d", 0.5, 0.5, 0.5], ["Ni", "2e", 0, 0.5, 0.5], ["Ni", "2f", 0, 0.5, 0], ["Ni", "8r", 0.2496, 0.2496, 0.2563]], "relaxed_in": "r²SCAN", "starting_structure": "a calculated one from the Alexandria database"}, "values": {"plasma_frequency_eV": 3.52, "rms_fermi_velocity_1e5_m_per_s": 1.98, "resistivity_times_mean_free_path_1e-16_ohm_m2": 9.89, "lowest_plasma_frequency_eV": 3.24, "highest_plasma_frequency_eV": 3.65, "resistivity_times_mean_free_path_along_best_axis_1e-16_ohm_m2": 9.34, "resistivity_times_mean_free_path_along_worst_axis_1e-16_ohm_m2": 11.2, "spin_polarisation_of_current_percent": 30}, "ground_state": {"method": "r²SCAN", "program": "dft", "energy_above_hull_meV_per_atom": 29, "magnetic_order": "ferromagnetic", "kind_of_order_is_decided_in_this_method": false}, "notes_on_the_results": {"notes": ["The plasma frequency is 3.65 eV in the ab plane and 3.24 along c, with a root mean square of 3.52.", "The resistivity times λ is 9.34 × 10⁻¹⁶ Ω m² in the ab plane and 11.2 along c, with a harmonic mean of 9.89.", "The mean plasma frequency is 2.84 eV for the majority spin and 2.08 eV for the minority spin, which add in squares. In these sums the two spins have 0.35 and 0.96 states per eV and atom, with root-mean-square velocities of 3.09 and 1.37 × 10⁵ m/s. With one relaxation time, the current's spin polarisation is 30%, in favour of the majority spin.", "The remaining notes are on the crystal's structure and ground state.", "The magnetic order is undecided, since the lowest states are too close to rank with confidence."]}, "run_times": {"this_property": ["r²SCAN single point with band energies, 23 runs (16 atoms, 1,210 k-points, spin-polarised): from 39 s (bands at 126 k-points) to 2.8 min (bands at 160 k-points) on 16 vCPUs, summing to 36 min.", "BoltzTraP2, band interpolation and Boltzmann transport, 5 runs (16 atoms): from 18 s (30 bands, 126 irreducible k-points) to 51 s (31 bands, 1,869 irreducible k-points) on 4 vCPUs (AMD EPYC), summing to 2.3 min.", "Together these used 9.6 vCPU-hours."]}}